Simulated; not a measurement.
{"formula": "InBr", "space_group": "Cmcm", "property": "the electronic and static permittivities, Born charges and optical vibrations at Γ", "method": {"name": "the dielectric response, starting from the crystal as relaxed in PBEsol", "program": "our DFT code", "run_in": "PBEsol", "as_run": ["Our DFT code calculated the response to a field and the vibrations at Γ by perturbation theory in PBEsol, for the relaxed crystal."], "by_quantity": ["birefringence: PBEsol, of the electrons alone, at long wavelengths; in size", "refractive index: PBEsol, of the electrons alone, at long wavelengths"], "in_general": "Perturbation theory gives the electronic permittivity and, except in most magnets, the Born charges. Where it can't take the ground state's functional, another stands in. Harmonic vibrations give the ions' part. Against measurements, r²SCAN's electronic permittivity was typically 5% off (HSE06's 2%), at worst 31% high or 66% low, and the top frequency 3%. Across 120 crystals, r²SCAN's static permittivity was typically 4% off below 20, and 21% above. Our DFT code gives the electrons' response and force constants. A repeat uses VASP. Our own scripts take slopes where runs give only forces or Berry phases, impose symmetry and sum rules, find the modes, and apply Gonze and Lee's formulas.", "caveats": ["In our tests r²SCAN's ε∞ was 7% above measurement in GaAs, but 29% in Cu₂O, whose band edge has d states."]}, "notes": ["Our DFT code calculated the response to a field and the vibrations at Γ by perturbation theory in PBEsol, for the relaxed crystal."], "caution": "Some of these results are doubtful; see the notes after them.", "values": {"electronic_permittivity": 8.89, "static_permittivity": 41.3, "refractive_index": 2.982, "birefringence": 0.437, "lowest_optical_vibration_at_Γ_in_cm⁻¹": 23, "highest_vibration_at_Γ_without_the_longitudinal_shift_in_cm⁻¹": 100, "highest_vibration_at_Γ_with_the_longitudinal_shift_in_cm⁻¹": 132}, "structure": {"cell": {"a": 4.472, "b": 12.033, "c": 4.497}, "sites": [["In", "4c", 0, 0.1036, 0.25], ["Br", "4c", 0, 0.3517, 0.25]], "relaxed_in": "PBEsol", "starting_structure": "a measured one from the Crystallography Open Database"}, "notes_on_the_results": {"notes": ["Electronic permittivity ε∞, with the ions held: 7.68 along a, 8.71 along b and 10.29 along c, with a mean of 8.89. Well below the gap and above the vibrations, the mean gives a refractive index of 2.982, and the birefringence is 0.437. In PBEsol, whose gaps are usually too narrow, the least direct gap is only 0.94 eV, so the index and the figures that follow from it may be too large. In our tests r²SCAN's ε∞ was 7% above measurement in GaAs, but 29% in Cu₂O, whose band edge has d states.", "Born charges in e, as means over directions: In +2.41, Br −2.41.", "Static permittivity, with the ions free and the cell held: 32.2 along a, 32.3 along b and 59.5 along c, with a mean of 41.3. Of the 32.4 that the ions add to the mean, 16.4 comes from the vibration at 45 cm⁻¹ (kinetic energy 59% Br and 41% In), 8.17 from that at 60 cm⁻¹ (59% Br and 41% In) and 7.87 from that at 68 cm⁻¹ (59% Br and 41% In). The polar vibrations' mean frequency, weighted by what each adds and taken over inverse squares, is 52 cm⁻¹.", "Optical vibrations at Γ, without the longitudinal shift, in cm⁻¹: 23, 45*, 54, 60*, 68*, 70, 76, 77, 100. Those marked * are infrared-active. The lowest one's kinetic energy is 96% In, and the highest one's 51% Br and 49% In. With the field that a long polar wave brings, the highest frequency in any direction is 132 cm⁻¹, and that vibration's kinetic energy is 59% Br and 41% In."], "on_the_method": {"caveats": ["In PBEsol, whose gaps are usually too narrow, the least direct gap is only 0.94 eV, so the index and the figures that follow from it may be too large."]}}, "run_times": {"this_calculation": ["Our DFT code, PBEsol DFPT Γ-point phonons, permittivity and Born charges with their ground state (4 atoms, 200 k-points, 2,520-point k-mesh for the field's response in a reduced basis): 88 s on 16 vCPUs (AMD EPYC)."]}}